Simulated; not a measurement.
{"material": "amorphous ZrO₂", "defect": "As in place of O", "method": "These results are calculated by density functional theory, in the hybrid HSE06 unless a key names another functional. The film is modelled by 6 periodic cells, with no surface, which were chosen from 12 for a low energy and a wide gap. First the learned potential PET-MAD-S 1.6 quenched them from the melt at about 70 K/ps, with springs to keep hot anions from pairing. r²SCAN then aged each by keeping whichever of over 100 local disturbances lowered it, and r²SCAN+rVV10 relaxed it to zero stress. Plain r²SCAN then relaxed its atoms once more. Each site is a random O atom of a cell. The film only relaxes about the defect, and isn't melted or annealed with it, so an impurity that was there during growth may be bonded otherwise. Our plane-wave PAW DFT code relaxed each charge at fixed volume and spin, first in r²SCAN (500 eV) from distorted starts and from the neighbouring charges' structures, and then in HSE06 (450 eV) from the best of those, at Γ. Spin–orbit coupling and zero-point motion are left out. Charged cells have Kumagai and Oba's correction, and vertical levels that of Gake et al., both in our own code, with the film's dielectric constants from perturbation theory in r²SCAN, at Γ in one to three of its cells.", "known_error": "In our tests, mostly on vacancies, H and main-group guests in oxides and nitrides, a site's thermodynamic level in HSE06 moved by 0.05 eV in VASP at the same structures (root mean square), by 0.2 in a cell four times as large, and by 0.2 with 60% more starts, which moved a mean of six sites by 0.1. Most hardly moved, and a few by 1 eV or more. Those starts moved HSE06's vertical levels by 0.4 eV, and formation energies in both HSE06 and r²SCAN by 0.2, apart from two sites in Si₃N₄. Where we compared them, HSE06's gaps of such cells lay from about 1.5 eV under measured ones (SiO₂ and AlN) to about 1 over (Nb₂O₅), so whether a level near an edge is in a real film's gap isn't settled.", "check_against_measurements": "In HSE06, eleven vertical levels in amorphous oxides were 0.9 eV from measured absorption, photoemission and detrapping energies (root mean square), which misses our bar of 0.6, though an absorption also has the attraction that these leave out. The error in a change was 1.2 eV, against 2.1 for predicting none. HSE06's thermodynamic levels in two silicate glasses failed against redox potentials in melts: under 80% of pairs were in order, and changes were worse than predicting none. A melt compensates each charge and these cells don't, and the errors follow the defect's charge, by about 1 eV for each unit.", "definitions": "A level is the Fermi level at which two relaxed charges are equal in energy, whatever barrier lies between them. A vertical level keeps the atoms of its first charge, and has no attraction between electron and hole. Each method's edges are its own highest filled and lowest empty levels of the same cell with nothing added. They can be tail states, and they and the film's own traps can lie on the miscoordinated atoms that a fast quench leaves. U is the level at which a charge gains an electron less that at which it loses one. It is given only at sites where every carrier is on or beside the defect, so its mean needn't be the difference of the mean levels. A carrier counts as spread if under about half of it lies in a sphere of 15 atoms' volume. So small a cell can't hold a shallow, hydrogen-like state. A state with no unpaired electron is spin-restricted. Each method has its own state of each charge, which is the lowest that it found, except that one with a spread carrier has to be 0.7 eV lower to count, and one with a carrier trapped elsewhere 0.5 eV. Charges that weren't tried can be lower, as the film itself can trap further carriers. A bond is any contact within 0.45 Å of the covalent radii's sum that no third atom bridges at over 80°. Formation energies have the Fermi level at the method's own valence edge, and exchange atoms with black As and O₂ molecules. They leave out what the glass itself gained, where undoing the defect shows a gain.", "charges_tried": ["+1", "0", "−1"], "sites": 6, "levels": [{"charges": "+1/0", "above_valence_edge_in_hse06_ev": {"mean": 3.79, "standard_deviation": 0.49, "sites": 6}, "below_conduction_edge_in_hse06_ev": {"mean": 1.42, "standard_deviation": 0.5, "sites": 6}, "above_valence_edge_by_site_in_hse06_ev": [3.4, 4.64, 3.69, 4.04, 3.32, 3.64], "above_valence_edge_where_all_carriers_are_on_or_beside_the_defect_in_hse06_ev": {"mean": 3.51, "standard_deviation": 0.18, "sites": 4}, "above_valence_edge_in_r2scan_ev": {"mean": 2.94, "standard_deviation": 0.45, "sites": 6}, "notes_on_hse06": ["At 2 of the 6 sites a carrier lies mainly on the film's atoms beyond the defect's first neighbours at charge 0, in a trap that the film has anyway or that the defect made."]}, {"charges": "0/−1", "above_valence_edge_in_hse06_ev": {"mean": 3.26, "standard_deviation": 0.68, "sites": 6}, "below_conduction_edge_in_hse06_ev": {"mean": 1.95, "standard_deviation": 0.67, "sites": 6}, "above_valence_edge_by_site_in_hse06_ev": [2.77, 4.48, 2.85, 3.62, 3.02, 2.81], "above_valence_edge_where_all_carriers_are_on_or_beside_the_defect_in_hse06_ev": {"mean": 2.86, "standard_deviation": 0.11, "sites": 4}, "above_valence_edge_in_r2scan_ev": {"mean": 2.52, "standard_deviation": 0.7, "sites": 6}, "notes_on_hse06": ["At 2 of the 6 sites a carrier lies mainly on the film's atoms beyond the defect's first neighbours at charge 0, in a trap that the film has anyway or that the defect made."]}, {"charges": "+1/−1", "above_valence_edge_in_hse06_ev": {"mean": 3.52, "standard_deviation": 0.57, "sites": 6}, "below_conduction_edge_in_hse06_ev": {"mean": 1.68, "standard_deviation": 0.58, "sites": 6}, "above_valence_edge_by_site_in_hse06_ev": [3.09, 4.56, 3.27, 3.83, 3.17, 3.23], "above_valence_edge_in_r2scan_ev": {"mean": 2.73, "standard_deviation": 0.57, "sites": 6}}], "vertical_levels": [{"from_charge": "+1", "to_charge": "0", "above_valence_edge_in_hse06_ev": {"mean": 5.01, "standard_deviation": 0.07, "sites": 3}, "below_conduction_edge_in_hse06_ev": {"mean": 0.25, "standard_deviation": 0.1, "sites": 3}, "above_valence_edge_by_site_in_hse06_ev": [4.94, null, null, null, 5.01, 5.09], "notes_on_hse06": ["At 3 of the 6 sites there is no value, as a carrier lay away from the defect, the orbital nearest the gap wasn't the defect's, the changed state wasn't found on it, or a calculation failed. The mean leaves such sites out."]}, {"from_charge": "0", "to_charge": "+1", "above_valence_edge_in_hse06_ev": {"mean": 1.61, "standard_deviation": 0.07, "sites": 4}, "below_conduction_edge_in_hse06_ev": {"mean": 3.62, "standard_deviation": 0.05, "sites": 4}, "above_valence_edge_by_site_in_hse06_ev": [1.61, null, 1.54, null, 1.7, 1.58], "notes_on_hse06": ["At 2 of the 6 sites there is no value, as a carrier lay away from the defect, the orbital nearest the gap wasn't the defect's, the changed state wasn't found on it, or a calculation failed. The mean leaves such sites out."]}, {"from_charge": "0", "to_charge": "−1", "above_valence_edge_in_hse06_ev": {"mean": 3.93, "standard_deviation": 0.13, "sites": 4}, "below_conduction_edge_in_hse06_ev": {"mean": 1.3, "standard_deviation": 0.12, "sites": 4}, "above_valence_edge_by_site_in_hse06_ev": [3.82, null, 3.83, null, 4.07, 4.02], "notes_on_hse06": ["At 2 of the 6 sites there is no value, as a carrier lay away from the defect, the orbital nearest the gap wasn't the defect's, the changed state wasn't found on it, or a calculation failed. The mean leaves such sites out."]}, {"from_charge": "−1", "to_charge": "0", "above_valence_edge_in_hse06_ev": {"mean": 2.08, "standard_deviation": 0.54, "sites": 6}, "below_conduction_edge_in_hse06_ev": {"mean": 3.13, "standard_deviation": 0.46, "sites": 6}, "above_valence_edge_by_site_in_hse06_ev": [1.85, 3.16, 1.91, 1.64, 2.06, 1.88]}], "u_by_charge_in_hse06_ev": {"0": {"mean": -0.65, "standard_deviation": 0.25, "sites": 4}}, "states_in_hse06": [{"charge": "+1", "sites_by_where_its_carriers_lie": {"on or beside the defect": 6}, "sites_where_it_is_the_lowest_of_the_charges_tried_somewhere_in_the_gap": 6, "sites_by_unpaired_electrons": {"0": 6}, "sites_with_a_new_bond_between_anions": {"As–O": 6}, "bonds_of_the_added_As": {"Zr": {"mean_number": 2.8, "mean_length_angstrom": 2.79}, "O": {"mean_number": 1.2, "mean_length_angstrom": 1.98}}, "formation_energy_in_r2scan_ev": {"mean": 4.46, "standard_deviation": 0.77, "sites": 6}}, {"charge": "0", "sites_by_where_its_carriers_lie": {"on or beside the defect": 4, "some trapped elsewhere in the film": 2}, "sites_where_it_is_the_lowest_of_the_charges_tried_somewhere_in_the_gap": 0, "sites_by_unpaired_electrons": {"1": 6}, "sites_by_element_with_most_spin": {"As": 4, "Zr": 2}, "sites_with_a_new_bond_between_anions": {"As–O": 2}, "the_guests_spin_and_bonds_are_of": "the 4 of these sites with no carrier elsewhere", "spin_on_the_added_As_where_the_state_has_unpaired_electrons": {"mean": 0.56, "standard_deviation": 0.05, "sites": 4}, "bonds_of_the_added_As": {"Zr": {"mean_number": 4.5, "mean_length_angstrom": 2.83}}, "formation_energy_in_r2scan_ev": {"mean": 7.4, "standard_deviation": 0.76, "sites": 6}}, {"charge": "−1", "sites_where_it_is_the_lowest_of_the_charges_tried_somewhere_in_the_gap": 6, "sites_by_unpaired_electrons": {"0": 6}, "bonds_of_the_added_As": {"Zr": {"mean_number": 5.0, "mean_length_angstrom": 2.78}}, "formation_energy_in_r2scan_ev": {"mean": 9.92, "standard_deviation": 1.2, "sites": 6}}], "film": {"cells": 6, "atoms_in_a_cell": {"O": 72, "Zr": 36}, "atoms_of_all_its_cells_by_number_of_bonds_in_r2scan": {"O": {"2": 12, "3": 262, "4": 156, "5": 2}, "Zr": {"5": 6, "6": 79, "7": 109, "8": 21, "9": 1}}, "density_in_r2scan_rvv10_g_per_cm3": 5.51, "static_dielectric_constant_in_r2scan": 21.55, "electronic_dielectric_constant_in_r2scan": 4.72, "gap_in_hse06_ev": 5.21, "gap_in_r2scan_ev": 4.05, "cells_found_to_trap_one_hole_stably_with_nothing_added_in_hse06": "6 of 6", "level_of_that_hole_above_valence_edge_in_hse06_ev": {"mean": 0.97, "standard_deviation": 0.06, "sites": 6}, "cells_found_to_trap_one_electron_stably_with_nothing_added_in_hse06": "6 of 6", "level_of_that_electron_above_valence_edge_in_hse06_ev": {"mean": 4.61, "standard_deviation": 0.12, "sites": 6}}, "run_times": ["a batch of r²SCAN relaxations in our DFT code, 110 runs (108 atoms): 10 to 489 s each on 16 vCPUs (AMD EPYC).", "a batch of HSE06 relaxations in our DFT code, 31 runs (2 to 108 atoms): 22 to 539 s each on 16 vCPUs (AMD EPYC, Intel Xeon).", "a batch of HSE06 single points in our DFT code, 6 runs (108 atoms): 89 to 271 s each on 16 vCPUs (AMD EPYC)."]}